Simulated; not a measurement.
{"material": "amorphous Si₀.₇Ge₀.₃O₂ on GaN", "family": "amorphous insulators on GaN and silicon carbide", "design": {"channel": "GaN", "host": "Si", "guest": "Ge", "share": 0.3, "nitrogen": 0}, "what": "band alignment of amorphous Si₀.₇Ge₀.₃O₂ on GaN(0001)", "method": "The line-up is the mean of 10 stacks in r²SCAN, and the insulator's edges are the median of 6 vibrating cells in dielectric-dependent PBE0. All were quenched with the learned potential PET-MAD. The channel's edges are HSE06's, with spin–orbit coupling. The code is our DFT code, but for the channel's lattice and spin–orbit shift and the permittivity, which are VASP's. The interfaces are abrupt, with no interlayer. A stack has a gap if r²SCAN gives it over 0.3 eV at its one k-point. The others are averaged in, and the barriers are unsound if they are the majority. The optical permittivity is from r²SCAN in VASP.", "check_against_measurements": {"summary": "Barriers for holes were compared with 18 photoemission values from three groups, mostly of simple oxides on GaN. A change of insulator within one group's values was 0.63 eV off, against 1.03 eV for predicting no change, but among the metal oxides alone it was hardly better than predicting no change. Barriers for electrons failed the same check (1.6 eV off, no better than no change), and oxynitrides, the interface's own dipole and the other properties are unchecked.", "properties": {"barrier for holes": {"bar": "missed, with an error in a change of 0.63 eV, where 0.5 was allowed and predicting no change gives 1.03", "least_change_taken_as_resolved": "0.65 eV"}}, "failed": {"barrier for electrons": "an error in a change of 1.63 eV, against a bar of 0.50 and 1.60 for predicting no change"}}, "known_limit": "Against 12 measured cases on GaN and SiC, ten of this method's conduction edges were within about 0.8 eV, as often high as low. MgO's was about 3 eV too low, and that of an oxide of Al and Ti 1.5 eV too high. So a change in the barrier for electrons between insulators was no better than predicting none.", "caveats": ["By our own rule, a cell is partly crystallised if its cations' strongest Bragg peak is over half a perfect crystal's. Glassy ones have 0.15 to 0.4 of it, and some lie between.", "The hybrid's gaps of these glasses can miss those of real films by about 2 eV either way. Silica's is 9.9 eV against a measured 8.9 (Afanas'ev and Stesmans, 2000), and MgO's barriers on GaN are 2.3 eV for holes and 0.1 for electrons, against a measured 1.2 and 2.8 (Supardan and colleagues, 2019)."], "against_photoemission": "This very pair wasn't compared. In the check's SiO₂ on GaN, the barrier for holes is within 0.1 eV of the median of 2 series of measurements (whose values span 1.2 eV). This design may miss by another amount.", "percent_of_stacks_with_a_gap": 80.0, "channel_gap_ev": 3.154, "values": {"electron_barrier_ev": 2.224, "hole_barrier_ev": 2.777, "insulator_gap_ev": 8.155, "density_g_cm3": 2.598, "optical_permittivity": 2.217}, "standard_errors_of_sampling": {"electron_barrier_ev": 0.355, "hole_barrier_ev": 0.316, "insulator_gap_ev": 0.349, "density_g_cm3": 0.045, "optical_permittivity": 0.026}, "partly_crystallised_but_counted_with_the_rest": {"stacks": "0 of 10", "cells_of_the_glass": "0 of 6"}, "definitions": "The barrier for holes is the channel's valence edge less the insulator's, and that for electrons is the insulator's conduction edge less the channel's. By our own rule, the glass's valence edge passes over one filled level for every 20 anions, which in oxides usually puts it 0.2 to 0.7 eV under the highest, and with nitrogen can put it further. Its conduction edge passes over up to as many empty levels that are spread over fewer than ten atoms.", "run_times": ["r²SCAN and HSE06 on the channel's crystal in our DFT code (4 atoms): 11 s on 16 vCPUs (Intel Xeon).", "melt, quench and vibrations of the glass with PET-MAD, 6 runs (120 atoms): 1,180 to 2,224 s each on 4 vCPUs (AMD EPYC, Intel Xeon).", "r²SCAN relaxation of the glass in our DFT code, 6 runs (120 atoms): 95 to 246 s each on 16 vCPUs (AMD EPYC, Intel Xeon).", "levels of the glass in our DFT code, once with HSE06 and twice with dielectric-dependent PBE0, 6 runs (120 atoms): 286 to 622 s each on 16 vCPUs (AMD EPYC).", "melt and quench of the insulator on the channel with PET-MAD, 10 runs (297 atoms): 707 to 2,420 s each on 16 vCPUs (AMD EPYC, Intel Xeon).", "r²SCAN relaxation of the stack in our DFT code, 10 runs (387 atoms): 380 to 1,516 s each on 16 vCPUs (AMD EPYC, Intel Xeon)."]}